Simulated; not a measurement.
{"film": "amorphous In–Ga–Zn oxide (In:Ga:Zn = 3:1:2)", "defect": "one added H", "method": "Plane-wave PAW DFT in VASP 6.6.1, with the potentials In_d, Ga_d_GW, Zn, O and H, at 450 eV, in a periodic amorphous cell of about 72 metal atoms, made self-consistent at the one k-point (¼, ¼, ¼). Each run begins with a rough one in PBEsol, which in a charged cell gives a BRMIX warning, as it starts from neutral atoms. Every run is a single point at a structure that r²SCAN relaxed in our DFT code, in a cell that a learned potential had quenched. A defect's structure is a minimum from a search about one site. It needn't be the lowest there, nor its charge the stable one. The cell has one defect for about 100 O, and a uniform background cancels any charge. Its O are matched to the perfect film's by the least movement, which also names any vacant site, and a distance from the defect is from the nearest of that site and its H. r²SCAN and LAK are meta-GGAs, and HSE06 is a screened hybrid. A quadrupole coupling, as NMR sees it, is C_Q = eQV_zz/h, where V_zz is the largest principal value in size of the electric field gradient at the nucleus, with the atoms at rest and no spin. η is that tensor's asymmetry, from 0 to 1, and near 1 the sign of C_Q means little. Q is 2.85783 for ²H, −25.58 for ¹⁷O, 772 for ¹¹⁵In, 107 for ⁷¹Ga and 122 for ⁶⁷Zn, in mb (Pyykkö, Mol. Phys. 116, 1328, 2018), the last good to 8%. The cores are frozen, so their polarisation is left out. The atoms described are any H, any hydroxyl's O, the nearest metal to any H on metal and, where electrons are trapped, the nearby metal or pair of metals whose spheres gain most s electrons in r²SCAN. Beside an H, those must also match the metals that hold the electrons in our DFT code. If that leaves no O or no metal, the most changed one is added, which is that within 4 Å whose 1s level the defect moves most, up or down. In, Ga and Zn count as bonded to O within 2.65, 2.35 and 2.5 Å, and to H within 2.45, 2.2 and 2.25, and H to O within 1.3.", "film's_making": "The film is modelled by 7 cubic, periodic and stoichiometric cells of 168 atoms, with no surface and no hydrogen of their own. A learned potential cooled each from a melt, at 10 K/ps from 1,900 to 700 K, at no pressure. 1 more of this film's cells was dropped for beginning to crystallise. r²SCAN relaxed the cells to zero pressure, though a cube keeps a shear stress of about 1 GPa, and aged them: it put a vacancy (neutral, and +2) or a proton at each O, or a hydride beside each metal atom, relaxed, undid that and relaxed again, and kept any form that was over 0.04 eV lower with no O–O or metal–metal bond. A wider search can still find lower ones. A sputtered or ALD film isn't made so, and its structure may differ.", "known_errors": "Against PySCF's r²SCAN with all electrons in 11 small molecules, the gradients at In, Ga and Zn were on average 10 to 12% too small with the usual potentials, and 2 to 4% with semicore ones, which free the next s and p shells. With either they were about 4% too small at O, and 3% too large at H. In four cells of amorphous InGaZnO₄, semicore potentials raised In's by 10%, Ga's by 9% and Zn's by 4%. No value here is corrected for that. In five defects' cells with the usual potentials, a cutoff of 600 eV or four k-points moved an element's in r²SCAN by under 1% on average. No larger cell was tried, and no second code has repeated a film.", "lab_check": "Against seven measured couplings of Zn, Ga and O in crystalline oxides and hydroxides, r²SCAN's median miss was 20%, which misses our bar of 15%, LAK's 20% and HSE06's 18%. r²SCAN's were 20 to 26% too small at three Ga, 43% at the one Zn, and up to 17% too large at three O. With semicore potentials, which we tried afterwards, its median miss was 18%. We found none at In or H, or in a film.", "series": "Quadrupole couplings: added H atoms in amorphous In–Ga–Zn oxide (In:Ga:Zn = 3:1:2)", "cell": {"name": "cell 7, site 147", "atoms_with_no_defect": "In36 Ga12 Zn24 O96", "side_Å": 12.89, "film's_density_g/cm³": 6.19}, "charge": "+1", "hydrogen_is": "a hydroxyl", "atoms_within_4_Å_of_the_defect_or_described_below,_by_their_numbers_in_this_cell,_xyz_in_Å": "H 168: 0.00 0.00 0.00; O 114: 0.79 0.15 -0.56; O 136: -1.27 -1.23 0.98; Zn 71: 0.08 -0.89 2.34; In 23: 0.27 -1.49 -2.02; O 149: 1.56 -1.81 1.35; In 5: 0.34 1.63 -2.22; O 151: -1.12 -0.07 -2.57; O 131: -2.04 1.57 1.19; In 28: 2.51 0.64 1.19; Ga 44: -2.82 -0.21 0.82; O 94: 1.22 0.76 2.81; O 110: 1.45 2.80 0.60; O 137: -1.07 2.85 -1.23; O 147: -0.54 -3.11 -1.04; In 19: -0.61 3.31 0.91; O 78: 1.72 -0.45 -3.17; Zn 54: -2.83 2.32 -0.63; Zn 60: 3.22 0.08 -1.95; In 26: 1.00 -3.60 0.45; O 101: -3.68 0.54 -0.77; O 140: 2.55 1.96 -2.10; In 6: -2.09 -3.24 0.59; O 141: 3.91 0.15 -0.17; Zn 66: -3.10 -0.28 -2.44", "nuclei": [{"nucleus": "²H of atom 168", "is": "a hydroxyl's H", "neighbours_(and_how_many_O_each_metal_has)": "nearest O at 0.979 and 2.03 Å; its O has In at 2.25 Å (5 O), In at 2.27 Å (5 O), In at 2.51 Å (7 O)", "C_Q_MHz": {"r²SCAN": 0.259, "LAK": 0.258, "HSE06": 0.26}, "η": {"r²SCAN": 0.05, "LAK": 0.05, "HSE06": 0.05}}, {"nucleus": "¹⁷O of atom 114", "is": "a hydroxyl's O", "neighbours_(and_how_many_O_each_metal_has)": "In at 2.25 Å (5 O), In at 2.27 Å (5 O), In at 2.51 Å (7 O); H at 0.979 Å", "from_the_defect_Å": 0.98, "in_the_perfect_film": "In at 2.13 Å (5 O), In at 2.17 Å (5 O), Zn at 2.20 Å (5 O), In at 2.22 Å (5 O)", "moved_from_there_Å": 0.36, "in_the_perfect_film_in_r²SCAN": {"C_Q_MHz": 4.17, "η": 0.28}, "C_Q_MHz": {"r²SCAN": -5.4, "LAK": -5.7, "HSE06": -5.38}, "η": {"r²SCAN": 0.26, "LAK": 0.24, "HSE06": 0.28}}, {"nucleus": "¹¹⁵In of atom 23", "is": "the most changed metal within 4 Å", "neighbours": "O at 2.06, 2.06, 2.11, 2.22 and 2.25 Å; nearest metal Zn at 3.11 Å", "from_the_defect_Å": 2.53, "in_the_perfect_film": "O at 2.07, 2.08, 2.13, 2.18 and 2.28 Å; nearest metal In at 3.04 Å", "moved_from_there_Å": 0.16, "in_the_perfect_film_in_r²SCAN": {"C_Q_MHz": -215, "η": 0.56}, "C_Q_MHz": {"r²SCAN": 325, "LAK": 324, "HSE06": 342}, "η": {"r²SCAN": 0.62, "LAK": 0.62, "HSE06": 0.63}}], "other_atoms_within_4_Å": {"columns": "the atom (and its neighbours), its distance from the defect in Å, C_Q in MHz in the perfect film in r²SCAN, the same here in r²SCAN, LAK and HSE06, and η here in r²SCAN", "rows": ["O 136 (InGaZn) 2.03 4.52 3.75 3.50 3.94 0.51", "Zn 71 (4 O) 2.51 32.6 31.3 31.9 31.7 0.38", "O 149 (In3Zn, was In2Zn) 2.74 -3.18 3.27 -3.05 3.44 0.98", "In 5 (5 O) 2.78 126 106 106 111 0.48", "O 151 (In2Zn2) 2.80 2.19 2.34 2.20 2.51 0.57", "O 131 (InGa2Zn) 2.83 -3.20 3.18 3.00 3.35 0.87", "In 28 (7 O, was 5 O) 2.85 -381 -464 -463 -493 0.29", "Ga 44 (5 O) 2.95 -11.1 -8.0 -8.1 -8.5 0.64", "O 94 (In2Zn2) 3.16 -3.02 -2.92 -2.74 -3.11 0.77", "O 110 (In4) 3.21 -1.62 -1.59 -1.49 -1.69 0.70", "O 137 (In3Zn) 3.29 -3.39 -3.42 -3.24 -3.56 0.15", "O 147 (In3Ga) 3.32 3.29 3.30 3.12 3.44 0.73", "In 19 (6 O) 3.48 75 99 98 103 0.83", "O 78 (In3Zn) 3.63 -1.59 -1.49 -1.45 -1.59 0.85", "Zn 54 (4 O) 3.72 27.9 28.9 29.5 29.3 0.53", "Zn 60 (5 O) 3.77 25.5 27.4 28.0 27.5 0.71", "In 26 (5 O) 3.77 117 129 129 138 0.56", "O 101 (GaZn3) 3.80 -3.15 -3.06 -3.05 -3.14 0.48", "O 140 (In3Zn) 3.84 4.30 4.69 4.43 4.93 0.51", "In 6 (6 O) 3.90 -122 -131 -129 -139 0.89", "O 141 (InZn2) 3.92 3.07 4.69 4.30 4.94 0.43", "Zn 66 (4 O) 3.96 16.3 16.5 16.8 16.8 0.12"]}, "run_times": ["r²SCAN ground state, with core levels and field gradients, in VASP, 2 runs (168 to 169 atoms): 721 to 762 s each on 16 vCPUs (AMD EPYC).", "LAK ground state, with core levels and field gradients, in VASP (169 atoms): 998 s on 16 vCPUs (AMD EPYC).", "HSE06 ground state, with core levels and field gradients, in VASP (169 atoms): 2,970 s on 16 vCPUs (AMD EPYC)."]}